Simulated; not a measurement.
{"formula": "V7Al45", "space_group": "C2/m", "property": "vacancy", "of": {"defect": "Al vacancy", "site": ["Al", "8j", 0.0686, 0.3162, 0.9896], "charge": 0}, "method": {"name": "r²SCAN supercell, relaxed in a fixed cell", "program": "dft", "known_error": "In 25 pure metals the vacancy's energy was 0.3 eV from the measured one on average and up to 1.1 eV off; no alloy or metallic compound was checked, and of magnetic compounds only two oxides, whose O vacancies were 0.3 and 0.9 eV too high."}, "notes": ["Those differ slightly, which adds to the error of any difference between the runs, and can by itself fail a check.", "It is in a supercell of 104 atoms that repeats every 11.0 Å.", "An element's sites are numbered in the order in which the structure lists them."], "caution": "Some of these results are doubtful; see the notes after them.", "structure": {"cell": {"a": 20.717, "b": 7.551, "c": 11.014, "beta": 107.02}, "sites": [["V", "2a", 0, 0, 0], ["V", "4i", 0.2511, 0, 0.2402], ["V", "8j", 0.0856, 0.3308, 0.4185], ["Al", "2d", 0, 0.5, 0.5], ["Al", "4i", 0.0823, 0, 0.4417], ["Al", "4i", 0.0894, 0, 0.8474], ["Al", "4i", 0.1288, 0, 0.1135], ["Al", "4i", 0.2246, 0, 0.9935], ["Al", "4i", 0.2925, 0, 0.5099], ["Al", "4i", 0.375, 0, 0.3627], ["Al", "4i", 0.385, 0, 0.7732], ["Al", "4i", 0.4787, 0, 0.2434], ["Al", "8j", 0.0361, 0.1865, 0.2054], ["Al", "8j", 0.0451, 0.1944, 0.623], ["Al", "8j", 0.0686, 0.3162, 0.9896], ["Al", "8j", 0.1646, 0.3064, 0.8548], ["Al", "8j", 0.1801, 0.1853, 0.3507], ["Al", "8j", 0.19, 0.1867, 0.6195], ["Al", "8j", 0.2056, 0.3135, 0.1321]], "relaxed_in": "r²SCAN", "starting_structure": "a calculated one from the Materials Project"}, "values": {"formation_energy_with_its_atom_put_in_its_element_eV": 1.14, "the_same_with_no_atom_moved_eV": 1.33, "element_as": "fcc Al (space group Fm-3m)", "change_of_net_moment_muB": 0.0}, "ground_state": {"method": "r²SCAN", "program": "dft", "energy_above_hull_meV_per_atom": 17, "magnetic_order": "none"}, "notes_on_the_results": {"notes": ["Of the sites that DFT relaxed, the cheapest is Al12.", "Relaxing moves the nearest atoms: 10 Al by between 0.11 Å inwards and 0.05 Å outwards; 1 V by 0.10 Å outwards.", "A learned potential (PET-OMat) gave DFT its first guesses, and found no other low minimum by pushing the atoms around this vacancy. Also relaxed: Al3, 0.11 eV higher (its largest move is V's 0.13 Å); Al13, 0.16 eV higher (its largest move is Al's 0.11 Å); Al5, 0.19 eV higher (its largest move is Al's 0.16 Å); Al7, 0.20 eV higher; Al15, 0.26 eV higher; Al16, 0.28 eV higher; Al9, 0.34 eV higher; Al4, 0.40 eV higher; Al11, 0.42 eV higher; Al10, 0.51 eV higher; Al1, 0.66 eV higher; Al8 from its first guess, 0.66 eV higher; and 4 more. Part of that comparison is only on the relaxation's coarser k-points.", "The crystal lies above a mixture that has elemental Al, so Al's chemical potential in it may be above the element's, which would raise the energy by as much."]}, "run_times": {"this_property": ["The learned potential PET-OMat, relaxations of a supercell with a vacancy (103 atoms, 16 defect positions): 90 s on 16 vCPUs (Intel Xeon).", "r²SCAN relaxation in a fixed cell, 26 runs (12 k-points): from 47 s (103 atoms, 7 steps) to 4.8 min (103 atoms, spin-polarised, 6 steps) on 16 vCPUs (AMD EPYC), summing to 44 min.", "r²SCAN single point, 52 runs: from 15 s (52 atoms, 24 k-points) to 6.7 min (103 atoms, 120 k-points) on 16 vCPUs (AMD EPYC), summing to 2.0 h.", "r²SCAN single point, 3 runs (103 atoms, 12 k-points, spin-polarised): 7.6 to 12 min each on 16 vCPUs (AMD EPYC), summing to 28 min.", "r²SCAN single point (103 atoms, 12 k-points, spin-polarised): 17 min on 32 vCPUs (AMD EPYC).", "r²SCAN single point, with its SCF unconverged (103 atoms, 12 k-points, spin-polarised): 17 min on 16 vCPUs (AMD EPYC).", "Together these used 64 vCPU-hours.", "Its runs, timed or not, include those on the perfect crystal, but not any shared ones behind its element's energy."]}}